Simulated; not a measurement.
{"formula": "InIrF6", "space_group": "C2/m", "property": "spin–orbit splittings at the band edges", "method": {"name": "r²SCAN with spin–orbit coupling", "program": "dft", "known_error": "In our tests on 11 semiconductors with no atom heavier than tellurium, r²SCAN's split-off energies were typically 5% under the measured ones (in Carrier and Wei, arXiv:cond-mat/0403409), while its gaps are usually too narrow, and its spin splittings have had only one test against measurement (Sakano et al., arXiv:1205.3005)."}, "notes": ["The bands, and so the gap, were made self-consistent with spin–orbit coupling, with no atom moved.", "The crystal has an inversion, which with time reversal keeps every level twofold, so no band's spins are split.", "Coordinates of k are in the reciprocal axes of the conventional cell.", "The remaining notes are on the crystal's structure and ground state.", "In our tests on compounds of Rh, Ir, Pd, Pt or Au with oxygen or a halogen, the gap in r²SCAN+rVV10 was typically 30 to 50% narrower than HSE06's, which may itself be too wide.", "With spin–orbit coupling a gap in r²SCAN+rVV10 is usually too narrow, so it needn't be nearer the real one than the gap without."], "structure": {"cell": {"a": 5.175, "b": 8.023, "c": 5.163, "beta": 102.35}, "sites": [["In", "2a", 0, 0, 0], ["Ir", "2d", 0, 0.5, 0.5], ["F", "4i", 0.2193, 0, 0.7115], ["F", "8j", 0.2213, 0.3426, 0.7598]], "relaxed_in": "r²SCAN+rVV10", "starting_structure": "a calculated one from the Alexandria database"}, "values": {"r²SCAN_gap_without_the_coupling_eV": 2.14, "r²SCAN_gap_with_the_coupling_eV": 1.88, "valence_top_at": "near k = (0.11, 0, 0.33)", "conduction_bottom_at": "Γ", "valence_spin_splitting_meV": 0, "valence_spin_splitting_coefficient_α_eV_Å": 0, "conduction_spin_splitting_meV": 0, "conduction_spin_splitting_coefficient_α_eV_Å": 0}, "ground_state": {"method": "r²SCAN+rVV10", "program": "dft", "energy_above_hull_meV_per_atom": 77, "magnetic_order": "none"}, "notes_on_the_results": {"notes": ["Without the coupling, the valence edge at Γ has three levels within 508 meV. With it, the second pair of levels there lies 696 meV lower than the first, and the third 970 meV lower. The closest fit to one threefold level has a split-off energy of 750 meV, with the reverse of the coupling's sign in p orbitals. That doesn't count as a value, since levels so far apart may be unrelated, and fit by chance.", "Without the coupling, the conduction edge isn't a threefold level that lies clear of the other bands, so it gets no split-off energy."]}, "run_times": {"this_property": ["r²SCAN single point, 2 runs (8 atoms): 6 s (96 k-points) and 9 s (392 k-points) on 4 vCPUs (AMD EPYC).", "r²SCAN single point with band energies, 2 runs (8 atoms, 96 k-points): 5 s (bands at 5 k-points) and 9 s (bands at 150 k-points) on 4 vCPUs (AMD EPYC).", "r²SCAN+SOC single point with band energies (8 atoms, 96 k-points, with a search for the band edges over many further k-points): 9 s on 16 vCPUs (AMD EPYC).", "Together these used 4.3 vCPU-minutes."]}}